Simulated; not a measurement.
{"formula": "LaPd2Sn2", "space_group": "C2/m", "property": "optical response and colour of a metal", "method": {"name": "r²SCAN", "program": "dft", "known_error": "In our tests on 21 metals, its reflectance near 633 nm missed the measured one by 4 percentage points in the median, but by 19 to 28 in copper, TiN and AuAl₂, and in an earlier test by 38 in VN."}, "notes": ["The spectrum is that of independent particles, without local fields or spin–orbit coupling. The free electrons' damping isn't calculated, but taken as 0.1 eV. The transitions between bands are smeared by 0.1 eV, and their lifetimes, which would smooth peaks and dips, are left out.", "A reflectance is a flat surface's at normal incidence, and the colour is that of its mirror reflection in daylight. They and ε are means over polarisations. The film is free-standing and has that mean ε, and the sunlight is AM1.5G. The sphere is far smaller than the wavelength, and a value for a range is a mean over photon energy. The dip is the lowest clear local minimum from 390 to 750 nm, and its place is only rough.", "r²SCAN misplaces the f levels of La, so the transitions from or to them are unreliable.", "The lowest plasmon is taken as the first energy at which ε₁ rises through zero with an ε₂ under 2, or under 5 if that zero is sharp. The strongest peak of energy loss can lie far higher. Over 8 eV ε₁ often grazes zero, so the plasmon can be many eV wide, and another zero could have counted. Its energy hasn't been tested against measurement."], "caution": "The crystal's structure or ground state is in some doubt; see the notes after the results.", "values": {"unscreened_plasma_energy_of_free_electrons_eV": 4.96, "least_unscreened_plasma_energy_over_polarisations_eV": 4.65, "polarisation_of_plasmon_and_onset": "in the direction in which the crystal conducts best", "lowest_plasmon_eV": 12.51, "interband_onset_eV": null, "reflectance_percent": {"450 nm": 35, "550 nm": 43, "633 nm": 50, "650 nm": 51}, "permittivity_at_633_nm": {"ε1": -2.3, "ε2": 11}, "dip_in_reflectance": {"wavelength_nm": 490, "reflectance_percent": 35}, "interband_ε2": {"0.5 eV": 40, "0.75 eV": 29, "1 eV": 23, "1.25 eV": 19, "1.5 eV": 14, "2 eV": 11, "3 eV": 9.3, "5 eV": 8.8}, "plasmonic_quality_−ε1/ε2_at_633_nm": 0.2, "colour_CIELAB": {"L*": 72, "a*": 6, "b*": 9, "C*": 11}, "sunlight_absorbed_by_an_opaque_piece_percent": 44, "daylight_through_a_10_nm_film_percent": 43, "width_of_hyperbolic_range_eV": 0.0, "absorption_of_a_small_sphere_in_water_um2_per_um3": {"400 to 700 nm": 23, "700 to 1350 nm": 7.6}, "mean_interband_ε2_from_800_to_2500_nm": 24}, "structure": {"cell": {"a": 6.474, "b": 6.812, "c": 6.015, "beta": 119.35}, "sites": [["La", "2a", 0, 0, 0], ["Pd", "4h", 0, 0.2126, 0.5], ["Sn", "4i", 0.393, 0, 0.728]], "relaxed_in": "r²SCAN", "starting_structure": "a calculated one from the Alexandria database"}, "ground_state": {"method": "r²SCAN", "program": "dft", "energy_above_hull_meV_per_atom": 29, "magnetic_order": "none"}, "notes_on_the_results": {"notes": ["The free electrons' plasma energy is 4.96 eV (5.5 nearly perpendicular to the ab plane, 4.7 at 7° from a and 4.6 along b). The plasmon is given for light polarised in the direction in which the crystal conducts best. That polarisation's ε₁ first rises through zero at 2.37 eV, but with an ε₂ of 6.6 that is too damped to count as a plasmon. The lowest zero that is sharp, or has little loss, is the plasmon at 12.51 eV.", "Up to 8 eV, the mean ε₂ of the transitions between bands has a local peak of 10 at 4.6 eV. For light polarised in the direction in which the crystal conducts best, the ε₂ of the transitions between bands is already over 1 at 0.3 eV, the lowest energy that is looked at, so no onset is given. A clear window, in which it stays under 1 just above the plasmon, is looked for only where the plasmon lies under 5 eV.", "At 633 nm, by axis, ε is −5.8 + 9.3i at 3° from c, −2.0 + 11i along b and 0.89 + 13i nearly perpendicular to the bc plane. Depending on the polarisation, the reflectance runs from 47 to 55%, a contrast of 8 points.", "Between 0.5 and 5 eV, a small sphere of it in water absorbs with its most prominent peak at 2.31 eV, where its cross-section for each volume is 27 μm² per μm³ and ε is −1.1 + 6.5i for the polarisation that absorbs most. By 5 eV that cross-section has risen further, to 60. The sphere's plasmon needs ε₁ near −3.5 and a small ε₂.", "From 4.53 eV to 5.01 eV, ε₁ is negative for one polarisation and positive for another, and that is the widest of several such stretches. But to count as hyperbolic it has to be larger in size than ε₂ in both, and no such range is 0.05 eV wide. Within that stretch it comes nearest at 4.70 eV, where ε is −2.3 + 10i along b and 2.0 + 9.5i at 18° from c.", "The remaining notes are on the crystal's structure and ground state.", "The crystal lies 29 meV per atom above another structure of this formula, one built by analogy with a form of CePd₂Sn₂, in space group P4/nmm."]}, "run_times": {"this_property": ["r²SCAN single point with independent-particle optics (5 atoms, 512 k-points, 94 bands, k·p interpolation between the k-points): 1.9 min on 4 vCPUs (Intel Xeon)."]}}